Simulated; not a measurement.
{"fragment": "SiCl4", "formula": "SiCl4", "face": "Co(0001)", "about": "Part of a network of reactions for the thermal atomic layer deposition of Co on itself. The slab was cut from the crystal at rev-vdW-DF2's lattice (a = 2.478, c = 4.003 Å), and is 6.0 Å thick, with its lowest 50% of atoms held. It's a magnet in rev-vdW-DF2, with up to 1.7 μB on an atom, and the learned potentials that proposed its structures take no spin. In rev-vdW-DF2's tests of this slab with Cl, CO and an adatom, a finer k-mesh than the energies' moved an energy of adsorption by up to 0.02 eV (1.2%), a wider cell (where the site was the same) by 0.01 eV (0.7%), and more held layers by 0.02 eV (0.9%), where the percentages are of those energies' mean size. r²SCAN+rVV10 makes the clean slab a stronger magnet than rev-vdW-DF2 does (1.80 μB an atom against 1.67), and can stand apart on it: counted from CH₄ and H₂, it puts a C atom 0.67 eV higher, against at most 0.13 on the pure metals without spin.", "method": "Plane-wave PAW DFT. rev-vdW-DF2 made the structures and vibrations, from starts that learned potentials proposed, and r²SCAN+rVV10, optB88-vdW and RPBE are single points on those structures. optB88-vdW is close kin to rev-vdW-DF2, so their agreement shows little, and RPBE has no dispersion, so it binds large fragments too weakly. A star marks what is adsorbed. Each fragment is alone in its cell on a clean face, where a film that grows is crowded and rough. Energies are electronic, with no zero-point energy unless they say so. The slab is Co64, with its lowest 32 atoms held, in a cell of 0.85 nm² by 25 Å, with a dipole correction. Its k-mesh is 2×2 shifted for structures and 3×3 shifted for energies, which are extrapolated from a Gaussian smearing of 0.2 eV. Each energy had a search for lower electronic states. rev-vdW-DF2's also tested for a magnet, and the other methods have spin only where it found one. Free molecules and solids were relaxed in rev-vdW-DF2 too, in cells and meshes of their own, and each method has one cutoff for them and the slab. Atoms count as bonded within 1.22 times the sum of their covalent radii plus 0.1 Å, and hollows of different stacking aren't told apart. Wavenumbers are with the slab held still, so by the reduced mass the stretch of a bond to one of its atoms is too low, by up to about half where that atom is much the lighter.", "search": "The learned potential PET-MAD relaxed 112 starts, which were made by bringing the free molecule down onto the face, so a form that lies behind a barrier isn't among them. It then tried 96 changes to the lowest. Another learned potential relaxed 144 more starts. DFT relaxed 5 of the proposed structures.", "known_errors": ["Against 9 binding energies of H, O and small molecules on Ru, Rh and Ir, derived from measurements, the mean absolute error was 0.33 eV (29% of the mean size) in rev-vdW-DF2, 0.49 (43%) in r²SCAN+rVV10, 0.33 (29%) in optB88-vdW and 0.29 (25%) in RPBE. In rev-vdW-DF2, all of them were too strong. RPBE's error is mostly that of NH₃ and two alkanes, which it binds too weakly or not at all. In rev-vdW-DF2, 7 differences between them of over 0.2 eV (0.61 on average) were 25% off, and 100% had the right sign. So rev-vdW-DF2 missed our pass mark (0.2 eV and 25%, with differences under 50% off and 85% right in sign). Trends between faces are barely tested. No measured case had a halogen, a precursor or a large ligand, or was on Mo or a compound.", "A random 75 early fragments were searched again, about three times as hard and from another seed. In rev-vdW-DF2 that found a state over 0.1 eV lower (3% of a mean formation energy) in 6 of them, by at most 0.8 eV. The larger ones among them had had about 50 to 65 starts on PET-MAD, where later ones have 112."], "adsorption_energy_eV": {"reaction": "SiCl4(g) → SiCl4*", "rev-vdW-DF2": -0.43, "r²SCAN+rVV10": -0.54, "optB88-vdW": -0.55, "RPBE": 0.33, "range": "0.88 eV, 190% of their mean size (0.12 eV without RPBE)", "signs": "differ, but only by RPBE's"}, "formation_energy_eV": {"reaction": "4 HCl(g) + SiH4(g) → SiCl4* + 4 H2(g)", "rev-vdW-DF2": -3.58, "r²SCAN+rVV10": -3.87, "optB88-vdW": -3.81, "RPBE": -2.42, "range": "1.45 eV, 42% of their mean size (0.29 eV without RPBE)", "signs": "agree"}, "desorption": {"about": "Whole, by detailed balance with an ideal gas, assuming that every collision sticks with no barrier, on 15 sites a nm². It may react sooner. The adsorbate's atoms vibrate harmonically on a rigid slab, with imaginary modes and those under 50 cm⁻¹ raised to that, which understates the entropy of what is loosely bound.", "°C": [200, 300, 400], "rev-vdW-DF2_zero_point_change_on_adsorbing_eV": 0.01, "free_energy_of_adsorption_at_10_Pa_eV": {"rev-vdW-DF2": [0.74, 0.97, 1.2], "r²SCAN+rVV10": [0.63, 0.85, 1.08], "optB88-vdW": [0.62, 0.85, 1.07]}, "log10_rate_constant_per_s": {"rev-vdW-DF2": [11.7, 12.3, 12.7], "r²SCAN+rVV10": [10.5, 11.3, 11.8], "optB88-vdW": [10.4, 11.2, 11.7], "range": [1.3, 1.1, 1.0]}, "unbound_at_this_structure_or_too_weakly_bound_for_a_rate_in": ["RPBE"]}, "in_rev-vdW-DF2": {"bonded": "no bond to the slab", "bonds_to_the_slab_Å": "none, and the nearest contact is 3.29 Å", "own_bonds_Å": {"Cl1–Si2": 2.04, "Si2–Cl3": 2.04, "Si2–Cl4": 2.03, "Si2–Cl5": 2.04}, "bader_charge_e": -0.05, "bader_charges_e": {"Cl1": -0.73, "Si2": 2.86, "Cl3": -0.73, "Cl4": -0.71, "Cl5": -0.73}, "work_function_eV": {"clean": 5.21, "with_it": 4.75}, "moment_of_the_cell_μB": {"clean": 106.89, "with_it": 106.85}, "largest_move_of_a_slab_atom_Å": 0.02, "wavenumbers_cm-1": "14 15 18 21 21 30 136 137 198 204 204 390 567 568 595", "structure_Å": "Cl1 0.00 0.00 3.27; Si2 1.66 0.96 3.96; Cl3 3.33 0.00 3.28; Cl4 1.65 0.97 5.99; Cl5 1.66 2.88 3.27"}, "run_times": ["a search for a fragment's poses with the learned potential PET-MAD (69 atoms): 490 s on 16 vCPUs (Intel Xeon).", "relaxations with a learned potential, and not DFT (69 atoms): 22 s on one shared H100.", "rev-vdW-DF2 relaxation of a slab, 6 runs (64 to 69 atoms): 82 to 1,157 s each on 16 vCPUs (AMD EPYC, Intel Xeon).", "rev-vdW-DF2 single point on a slab, with a search for lower electronic states, 3 runs (64 to 69 atoms): 125 to 431 s each on 16 vCPUs (AMD EPYC, Intel Xeon).", "r²SCAN+rVV10 single point on a slab, with a search for lower electronic states, 2 runs (64 to 69 atoms): 301 to 768 s each on 16 vCPUs (AMD EPYC, Intel Xeon).", "optB88-vdW single point on a slab, with a search for lower electronic states, 2 runs (64 to 69 atoms): 136 to 522 s each on 16 vCPUs (AMD EPYC, Intel Xeon).", "RPBE single point on a slab, with a search for lower electronic states, 2 runs (64 to 69 atoms): 103 to 410 s each on 16 vCPUs (AMD EPYC, Intel Xeon).", "rev-vdW-DF2 force constants of an adsorbate by finite differences in the DFT code (69 atoms): 851 s on 16 vCPUs (Intel Xeon)."]}